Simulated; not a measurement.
{"formula": "Ba2LaRh9", "space_group": "R-3m", "property": "relaxed structure and formation energy", "method": {"name": "r²SCAN", "program": "dft", "known_error": "On alloys and other crystals with few anions or none in our tests, it missed measured formation enthalpies by 0.05 eV per atom and volumes by 1.5% on average. Its competing phases and elements may have used any of our builds. Put on one zero, their energies agreed within 0.13 meV per atom in nine of ten, but about one magnetic run in fifty ended in another state."}, "notes": ["A learned potential took the relaxation's first steps, and DFT finished it. No distortion of lower symmetry was looked for, except any that an order of spins or orbitals brings, so the crystal may be unstable against one.", "In our tests the cohesive energies of 22 transition metals missed by 0.4 eV per atom on average, and a compound carries its elements' errors in proportion.", "The states at the Fermi level are averaged over about 0.1 eV.", "A label such as Rh1 counts that element's sites, in the structure's order.", "The formation energy is relative to bcc Ba, double hcp La and fcc Rh.", "Our list of phases has no other structure of this formula, so none was compared."], "structure": {"cell": {"a": 5.401, "c": 26.91}, "sites": [["Ba", "6c", 0, 0, 0.1414], ["La", "3a", 0, 0, 0], ["Rh", "3b", 0, 0, 0.5], ["Rh", "6c", 0, 0, 0.3315], ["Rh", "18h", 0.1627, 0.8373, 0.4107]], "relaxed_in": "r²SCAN", "before_relaxation": {"source": "a calculated one from the Alexandria database", "space_group": "R-3m", "cell": {"a": 5.45, "c": 27.217}, "sites": [["Ba", "6c", 0, 0, 0.1412], ["La", "3a", 0, 0, 0], ["Rh", "3b", 0, 0, 0.5], ["Rh", "6c", 0, 0, 0.3317], ["Rh", "18h", 0.1631, 0.8369, 0.4107]]}}, "values": {"formation_energy_eV_per_atom": -0.232, "energy_above_hull_meV_per_atom": 49, "cohesive_energy_eV_per_atom": 4.98, "band_gap_eV": 0.0, "states_at_fermi_level_per_eV_per_atom": 0.92, "unenhanced_sommerfeld_coefficient_mJ_per_K2_per_mol_of_atoms": 2.16, "density_g_per_cm3": 9.82, "volume_Å3_per_atom": 18.88, "magnetic_order": "none", "dimensions_of_bonding": 3, "is_polar": false, "nearest_neighbours_Å": {"Rh–Rh": 2.58, "La–Rh": 3.12, "Ba–Rh": 3.19}, "neighbours": {"Ba": "12 Rh (3 at 3.19, 6 at 3.20 and 3 at 3.47 Å), 3 Ba at 3.40 Å and 1 La at 3.80 Å", "La": "18 Rh (6 at 3.12 and 12 at 3.41 Å) and 2 Ba at 3.80 Å", "Rh1": "6 Rh at 2.85 Å and 6 Ba at 3.19 Å [icosahedron]", "Rh2": "9 Rh (3 at 2.58, 3 at 2.62 and 3 at 3.12 Å) and 3 La at 3.12 Å", "Rh3": "7 Rh at 2.58 to 2.85 Å, 3 Ba (2 at 3.20 and 1 at 3.47 Å) and 2 La at 3.41 Å [icosahedron]"}, "lowest_mixture_of_other_formulas": [{"formula": "BaRh2", "space_group": "P4_332", "share_of_atoms": 0.5, "formation_energy_eV_per_atom": -0.195, "structure_is_from": "our own calculations"}, {"formula": "LaRh3", "space_group": "P6_3/mmc", "share_of_atoms": 0.333, "formation_energy_eV_per_atom": -0.553, "structure_is_from": "the Materials Project"}, {"formula": "Rh", "share_of_atoms": 0.167}], "energy_above_that_mixture_meV_per_atom": 49}, "notes_on_the_results": {"notes": ["The hull is built from a list of measured and predicted phases of these elements, in the same method. Most of those were relaxed by a learned potential and then loosely by DFT, which in a few left the potential's cell as it was. Where a further search of such a phase's structure and magnetic order ended lower and lowers the hull, that result counts.", "No lower state came from starting with parallel or opposed spins."]}, "run_times": {"relaxation_and_ground_state": ["The learned potential PET-MAD, first guess at the structure, which DFT may not use (12 atoms): 10 s on 4 vCPUs (AMD EPYC).", "r²SCAN single point, 15 runs (12 atoms): from 6 s (196 k-points, light settings) to 18 s (196 k-points, spin-polarised, light settings) on 4 vCPUs (AMD EPYC), summing to 2.8 min.", "r²SCAN single point, 4 runs (12 atoms, 196 k-points, spin-polarised, light settings): 14 to 49 s each on 16 vCPUs (Intel Xeon), summing to 2.0 min.", "r²SCAN relaxation (12 atoms, 196 k-points, 5 steps): 12 s on 16 vCPUs (Intel Xeon).", "r²SCAN single point with band energies (12 atoms, 242 k-points, bands at 98 k-points): 8 s on 16 vCPUs (AMD EPYC).", "Together these used 49 vCPU-minutes."]}}